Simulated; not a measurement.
{"fragment": "CH3N(C)CHCNC", "formula": "C5H4N2", "face": "Co(0001)", "about": "Part of a network of reactions for the thermal atomic layer deposition of Co on itself. The slab was cut from the crystal at rev-vdW-DF2's lattice (a = 2.478, c = 4.003 Å), and is 6.0 Å thick, with its lowest 50% of atoms held. It's a magnet in rev-vdW-DF2, with up to 1.7 μB on an atom, and the learned potentials that proposed its structures take no spin. In rev-vdW-DF2's tests of this slab with Cl, CO and an adatom, a finer k-mesh than the energies' moved an energy of adsorption by up to 0.02 eV (1.2%), a wider cell (where the site was the same) by 0.01 eV (0.7%), and more held layers by 0.02 eV (0.9%), where the percentages are of those energies' mean size. r²SCAN+rVV10 makes the clean slab a stronger magnet than rev-vdW-DF2 does (1.80 μB an atom against 1.67), and can stand apart on it: counted from CH₄ and H₂, it puts a C atom 0.67 eV higher, against at most 0.13 on the pure metals without spin.", "method": "Plane-wave PAW DFT. rev-vdW-DF2 made the structures and vibrations, from starts that learned potentials proposed, and r²SCAN+rVV10, optB88-vdW and RPBE are single points on those structures. optB88-vdW is close kin to rev-vdW-DF2, so their agreement shows little, and RPBE has no dispersion, so it binds large fragments too weakly. A star marks what is adsorbed. Each fragment is alone in its cell on a clean face, where a film that grows is crowded and rough. Energies are electronic, with no zero-point energy unless they say so. The slab is Co64, with its lowest 32 atoms held, in a cell of 0.85 nm² by 25 Å, with a dipole correction. Its k-mesh is 2×2 shifted for structures and 3×3 shifted for energies, which are extrapolated from a Gaussian smearing of 0.2 eV. Each energy had a search for lower electronic states. rev-vdW-DF2's also tested for a magnet, and the other methods have spin only where it found one. Free molecules and solids were relaxed in rev-vdW-DF2 too, in cells and meshes of their own, and each method has one cutoff for them and the slab. Atoms count as bonded within 1.22 times the sum of their covalent radii plus 0.1 Å, and hollows of different stacking aren't told apart. Wavenumbers are with the slab held still, so by the reduced mass the stretch of a bond to one of its atoms is too low, by up to about half where that atom is much the lighter.", "search": "The learned potential PET-MAD relaxed 112 starts, which were made by docking it at random sites. It then tried 96 changes to the lowest. Another learned potential relaxed 144 more starts. DFT relaxed 5 of the proposed structures.", "known_errors": ["Against 9 binding energies of H, O and small molecules on Ru, Rh and Ir, derived from measurements, the mean absolute error was 0.33 eV (29% of the mean size) in rev-vdW-DF2, 0.49 (43%) in r²SCAN+rVV10, 0.33 (29%) in optB88-vdW and 0.29 (25%) in RPBE. In rev-vdW-DF2, all of them were too strong. RPBE's error is mostly that of NH₃ and two alkanes, which it binds too weakly or not at all. In rev-vdW-DF2, 7 differences between them of over 0.2 eV (0.61 on average) were 25% off, and 100% had the right sign. So rev-vdW-DF2 missed our pass mark (0.2 eV and 25%, with differences under 50% off and 85% right in sign). Trends between faces are barely tested. No measured case had a halogen, a precursor or a large ligand, or was on Mo or a compound.", "A random 75 early fragments were searched again, about three times as hard and from another seed. In rev-vdW-DF2 that found a state over 0.1 eV lower (3% of a mean formation energy) in 6 of them, by at most 0.8 eV. The larger ones among them had had about 50 to 65 starts on PET-MAD, where later ones have 112."], "first_starts_that_became_something_else_on_PET-MAD": {"cyclo[CCHN(CH3)CCN]*": 3, "CH3NC* + CHCNC*": 3, "CH3N(C)CHCCN*": 1, "cyclo[CCHN(CH3)CN(C)]*": 1, "others": 1}, "formation_energy_eV": {"reaction": "5 CH4(g) + 2 NH3(g) → CH3N(C)CHCNC* + 11 H2(g)", "rev-vdW-DF2": 7.03, "r²SCAN+rVV10": 8.48, "optB88-vdW": 7.04, "RPBE": 9.46, "range": "2.43 eV, 30% of their mean size (1.45 eV without RPBE)", "signs": "agree"}, "in_rev-vdW-DF2": {"bonded": "C to 3 Co (×2); C to 1 Co", "bonds_to_the_slab_Å": {"C1–Co(s)": [1.8, 2.02, 2.02], "C3–Co(s)": [1.93], "C7–Co(s)": [1.87, 1.88, 1.88]}, "own_bonds_Å": {"C1–N2": 1.28, "N2–C3": 1.39, "C3–C4": 1.39, "C4–N6": 1.37, "N6–C7": 1.37, "N6–C8": 1.46}, "bader_charge_e": -1.07, "bader_charges_e": {"C1": 0.16, "N2": -1.17, "C3": 0.24, "C4": 0.4, "N6": -1.16, "C7": -0.06, "C8": 0.34}, "work_function_eV": {"clean": 5.21, "with_it": 4.23}, "d_band_centre_of_the_bonded_atoms_when_clean_eV": -1.39, "moment_of_the_cell_μB": {"clean": 106.89, "with_it": 103.4}, "largest_move_of_a_slab_atom_Å": 0.23, "wavenumbers_cm-1": "37 74 102 156 200 250 280 320 344 348 399 419 503 515 572 658 748 978 1036 1072 1092 1147 1263 1318 1375 1408 1424 1447 1489 2945 3012 3041 3095", "poses_and_their_eV_above_it_on_the_structures_mesh": [["C to 3 Co (×2); C to 1 Co", 0.0], ["C to 3 Co (×2); C to 1 Co", 0.02], ["C to 3 Co (×2); C to 1 Co", 0.14], ["C to 3 Co (×3); N to 1 Co (×2); C to 1 Co", 0.38], ["C to 3 Co (×3); N to 1 Co (×2); C to 1 Co", 0.69]], "structure_Å": "C1 0.00 0.00 1.29; N2 -0.73 0.41 2.26; C3 -1.91 1.09 1.99; C4 -2.70 1.55 3.03; H5 -2.51 1.43 4.09; N6 -3.83 2.20 2.60; C7 -3.93 2.27 1.24; C8 -4.84 2.73 3.52; H9 -4.36 3.39 4.26; H10 -5.36 1.91 4.02; H11 -5.56 3.32 2.93; Co(s) -0.10 1.54 -0.01; Co(s) 1.17 -0.68 0.09; Co(s) -1.38 -0.68 -0.01; Co(s) -2.56 1.48 0.22; Co(s) -5.12 1.47 0.02; Co(s) -3.83 3.69 0.02"}, "run_times": ["a search for a fragment's poses with the learned potential PET-MAD (75 atoms): 517 s on 16 vCPUs (AMD EPYC).", "relaxations with a learned potential, and not DFT (75 atoms): 37 s on one shared H100.", "rev-vdW-DF2 relaxation of a slab, 6 runs (64 to 75 atoms): 82 to 713 s each on 16 vCPUs (AMD EPYC, Intel Xeon).", "rev-vdW-DF2 single point on a slab, with a search for lower electronic states, 3 runs (64 to 75 atoms): 125 to 431 s each on 16 vCPUs (AMD EPYC, Intel Xeon).", "r²SCAN+rVV10 single point on a slab, with a search for lower electronic states, 2 runs (64 to 75 atoms): 301 to 444 s each on 16 vCPUs (AMD EPYC).", "optB88-vdW single point on a slab, with a search for lower electronic states, 2 runs (64 to 75 atoms): 136 to 241 s each on 16 vCPUs (AMD EPYC).", "RPBE single point on a slab, with a search for lower electronic states, 2 runs (64 to 75 atoms): 103 to 220 s each on 16 vCPUs (AMD EPYC).", "rev-vdW-DF2 force constants of an adsorbate by finite differences in the DFT code, 2 runs (75 atoms): 850 to 928 s each on 16 vCPUs (AMD EPYC)."]}